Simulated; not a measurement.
{"formula": "BaCoGe", "space_group": "P4/nmm", "property": "magnetic moments under pressure", "method": {"name": "r²SCAN+rVV10, from cells of slightly less and more volume with the shape and atoms relaxed, at 0 K", "program": "dft", "known_error": "In our tests of r²SCAN on three strongly magnetic metals, the net moment's fall with pressure was within 12% of the measured one in two of them, but three times too small in YFe₂, and in 29 crystals whose d ln m/d ln V was 1 or more, another meta-GGA found no magnetic order in half, and typically differed by a factor of two in the rest."}, "notes": ["Its molecules, chains or layers are only weakly bound to one another, so the modulus, and any slope per GPa, is rough.", "The remaining notes are on the crystal's structure and ground state.", "r²SCAN puts the magnetic metals Cr, Fe and Co too low in energy beside many of their compounds, so one that has been made can seem unstable, most of all where that element is among its competing phases.", "r²SCAN+rVV10 can give a metal moments that are too large, or that the real one lacks, and can choose the wrong order."], "caution": "The crystal's structure or ground state is in some doubt; see the notes after the results.", "structure": {"origin_choice": 2, "cell": {"a": 4.112, "c": 9.851}, "sites": [["Ba", "2c", 0.25, 0.25, 0.2864], ["Co", "2a", 0.75, 0.25, 0], ["Ge", "2c", 0.25, 0.25, 0.8803]], "relaxed_in": "r²SCAN+rVV10", "starting_structure": "a calculated one from the Alexandria database"}, "values": {"log_moment_slope_with_log_volume": 0.49, "hydrostatic_bulk_modulus_GPa": 23.4}, "ground_state": {"method": "r²SCAN+rVV10", "program": "dft", "energy_above_hull_meV_per_atom": 137, "magnetic_order": "antiferromagnetic"}, "notes_on_the_results": {"notes": ["With 2% less and more volume (steps of 0.02 in ln V), and the shape and atoms relaxed, in the same magnetic order, the pressure changes by +0.49 and −0.44 GPa, which is a bulk modulus of 23.4 GPa. Each 1% of volume changes a by 0.21% and c by 0.59%.", "The integral of the spin density's size, which is 0.63 μB per atom, changes by −1.01% when squeezed and by +0.94% when stretched, so d ln m/d ln V is 0.49.", "The remaining notes are on the crystal's structure and ground state.", "In its magnetic order, a distortion strains the crystal by up to 1.1%, which is averaged out in the structure that is given."]}, "run_times": {"this_property": ["r²SCAN+rVV10 relaxation in a fixed cell, 6 runs (12 atoms, 280 k-points, spin-polarised): from 24 s (1 step) to 82 s (3 steps) on 16 vCPUs (AMD EPYC), summing to 4.1 min."]}}